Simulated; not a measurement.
{"formula": "WSeS", "space_group": "P-6m2", "property": "point defect", "of": {"defect": "Se vacancy"}, "method": {"name": "DD-RSH-CAM supercell at one k-point, with the atoms held where r²SCAN+rVV10 left them after a search in PBEsol, and corrected for its size", "program": "VASP 6.6.1, with our DFT code for the band gap and the permittivities, and pydefect 0.10.1 for the correction", "known_error": "Seven anion vacancies' levels were 0.2 eV from measured ones on average."}, "notes": ["Charges from +2 to −2 were calculated, in a supercell of 54 atoms whose images lie 9.7 Å apart. There, at one mean-value k-point, away from Γ, VASP relaxed nine defect structures with PBEsol, and then, with r²SCAN+rVV10, the best at each charge that the defect held. A relaxation stops, often at its first step in the second functional, once it is predicted to gain under 4 meV more in the first or 8 meV in the second, and that gain is counted. One that runs out of steps may have up to 50 meV left. The size correction (after Kumagai and Oba) uses a static permittivity of 6.0 to 14.1 by axis.", "The remaining notes are on the crystal's structure and ground state.", "With spin–orbit coupling a gap in r²SCAN+rVV10 is usually too narrow, so it needn't be nearer the real one than the gap without."], "caution": "The crystal's structure or ground state is in some doubt; see the notes after the results.", "values": {"host_band_gap_eV": 1.25, "stable_charges": [0], "transition_levels": []}, "structure": {"cell": {"a": 3.232, "c": 12.826}, "sites": [["W", "1a", 0, 0, 0], ["W", "1d", "1/3", "2/3", 0.5], ["Se", "2g", 0, 0, 0.3682], ["S", "2h", "1/3", "2/3", 0.1203]], "relaxed_in": "r²SCAN+rVV10", "starting_structure": "a calculated one from the Alexandria database"}, "ground_state": {"method": "r²SCAN+rVV10", "program": "our DFT code", "energy_above_hull_meV_per_atom": 13, "magnetic_order": "none"}, "notes_on_the_results": {"notes": ["VASP then ran DD-RSH-CAM on two of the defect's structures and on the perfect cell, with the atoms held. Those are the states that were stable in r²SCAN or might become so, and the hybrid hasn't tested any other charge. The valence-band top is the perfect cell's highest level, moved by r²SCAN's step from its k-point to the true top, and the gap of 1.2 eV is DD-RSH-CAM's by our DFT code. These values leave out spin–orbit coupling, which narrows the ground state's gap by 0.11 eV. DD-RSH-CAM's share of exact exchange falls from 100% at short range to 9% at long range, which is the inverse of the crystal's electronic permittivity, and is half way between at 0.4 Å. Where a band edge is made of d levels whose shell isn't full, DD-RSH-CAM's gap can be far too wide: by 1 to 3 eV in the monoxides from MnO to NiO (Liu et al., 2020, J. Phys.: Condens. Matter 32, 015502). In our tests it is 0.7 eV too wide in TiO₂, whose shell is empty, and in LiCoO₂, whose cobalt has no moment, it is 6.5 eV where HSE06 gives 4.2.", "The defect is neutral at every Fermi level, with no level found in the gap. No positive state was found to be stable in the gap. No negative state was found to be stable in the gap (though the crossing (0/−1) lies only 0.33 eV inside the conduction band).", "Counting from the valence-band top, the study from r²SCAN+rVV10's energies, in HSE06's gap of 1.2 eV, has no level in the gap.", "At a charge of 0, its 3 nearest W (at first 2.52 Å away) move about 0.05 Å inwards.", "The remaining notes are on the crystal's structure and ground state.", "The crystal's relaxation began in space group P3m1 with 6 atoms in the primitive cell, and ended within 0.03 Å of the higher symmetry of space group P-6m2.", "At its size, the gap in r²SCAN+rVV10 is typically 20 to 40% too narrow, by our tests, and can be under half the real one."]}, "run_times": {"this_property": ["Our DFT code, r²SCAN DFPT permittivity and Born charges with their ground state (6 atoms, 300 k-points, further k-points of its own for the field's response): 14 s on 16 vCPUs (AMD EPYC).", "Our DFT code, RPA@r²SCAN dielectric matrix at one q-point with its ground state (6 atoms, 9 k-points, 1,041 empty bands, 150 eV screening cutoff): 14 s on 16 vCPUs (AMD EPYC).", "Our DFT code, DD-RSH-CAM single point, 2 runs (6 atoms, 243 k-points): 35 to 55 s each on 16 vCPUs (AMD EPYC).", "Our DFT code, DD-RSH-CAM's screened stand-in single point with band energies (6 atoms, 243 k-points, bands at 1 k-point): 45 s on 16 vCPUs (AMD EPYC).", "Our DFT code, r²SCAN single point, 2 runs (6 atoms): 5 s (98 k-points) and 6 s (432 k-points) on 4 vCPUs (AMD EPYC).", "Our DFT code, r²SCAN single point with band energies, 3 runs (6 atoms): from 6 s (243 k-points, bands at 4 k-points) to 14 s (300 k-points, bands at 124 k-points) on 4 vCPUs (AMD EPYC), summing to 28 s.", "Our DFT code, HSE06 single point with band energies (6 atoms, 243 k-points, bands at 1 k-point): 45 s on 16 vCPUs (AMD EPYC).", "Our DFT code, HSE06 single point (6 atoms, 243 k-points): 25 s on 16 vCPUs (AMD EPYC).", "Our DFT code, r²SCAN DFPT Γ-point phonons, permittivity and Born charges with their ground state (6 atoms, 300 k-points, further k-points of its own for the field's response): 20 s on 16 vCPUs (AMD EPYC).", "pydefect, finite-size charge corrections, 10 runs: 2 to 3 s each on 4 vCPUs, summing to 21 s.", "Its runs, timed or not, include those on the perfect crystal, and the semilocal search for the defect's structures."]}}